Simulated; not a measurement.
{"material": "amorphous Al₆₈Y₂₅Si₇ oxide", "family": "silicate glasses and oxynitrides", "design": {"base": "Al", "second": "Si", "second_percent": 7, "third": "Y", "third_percent": 25, "fourth": null, "fourth_percent": 0, "nitrogen": 0}, "nominal_atomic_percent": {"Al": 26.82, "O": 60.55, "Si": 2.76, "Y": 9.86}, "method": "One cell of this glass, which learned potentials quenched from the melt and DFT then relaxed. One cell's values scatter about the glass's. Springs kept the hot anions from pairing. So fast a quench leaves more disorder than a real glass has, and the composition may really crystallise or unmix. VASP then calculated the cells in r²SCAN+rVV10 at one k-point, without spin. A cell counts as relaxed if no force is over 0.15 eV/Å. A learned potential proposes how the ions follow a strain or a field, and directions in which it slides are pinned. That can leave one cell's modulus a fifth too high. The moduli are Voigt's averages, an upper bound. Neighbours are counted within 1.32 times the cation's usual distance to its three nearest anions, and their means are over the cations. The mean bond length averages each kind of bond's median. The formation energy is from the elements' crystals and molecules, whose runs had their own cutoff and k-meshes, with no correction. The electrons' responses are plain r²SCAN's. The spectrum is of independent electrons on a finer mesh, with the empty bands raised by HSE06's shift. Tauc's line is fitted where α is 30,000 to 200,000 per cm, and no gap is given where it ends well below the cells' lowest transitions. The index is at 633 nm, from ε∞ in a finite field, with that spectrum's dispersion.", "check_against_measurements": {"summary": "Against measurements on dense films and bulk glasses of oxides and oxynitrides, this method's mean error, and its root-mean-square error in a change, were: density 1% low and 5% (45 cases); Young's modulus 18% low and 21% (29 cases); index 1% high and 3% (34 cases); dielectric constant κ 3% low and 37% (76 cases); Tauc gap 13% low and 23% (31 cases, and 1 with no value). Over amorphous materials of all sorts, they were 1% high and 2% for 50 bond lengths, and 1% high and 13% for 53 coordination numbers. No formation energy or thermal conductivity was compared.", "properties": {"density": {"bar": "met", "least_change_taken_as_resolved": "12%"}, "Young's modulus": {"bar": "missed, with an error in a change of 21% (23% among films), against a bar of 11% and 64% for predicting no change", "least_change_taken_as_resolved": "26%"}, "refractive index": {"bar": "missed, with an error in a change of 4.1% among films, against a bar of 3.5% and 19% for predicting no change", "least_change_taken_as_resolved": "7%"}, "dielectric constant κ": {"bar": "missed, with an error in a change of 37% (45% among films), against a bar of 15% and 90% for predicting no change", "least_change_taken_as_resolved": "45%"}, "Tauc gap": {"bar": "missed, with an error in a change of 23%, against a bar of 9% and 39% for predicting no change", "least_change_taken_as_resolved": "26%"}, "mean bond length": {"bar": "missed, with an error in a change of 2.7% among films, against a bar of 2% and 22% for predicting no change", "least_change_taken_as_resolved": "4%"}, "mean coordination number": {"bar": "missed, with an error in a change of 13% (15% among films), against a bar of 10% and 69% for predicting no change", "least_change_taken_as_resolved": "17%"}}}, "atoms_in_the_cell": {"Al": 27, "O": 60, "Si": 3, "Y": 9}, "density_g_per_cm3": 3.624, "youngs_modulus_gpa": 149.547, "mean_coordination": 4.795, "mean_bond_length_angstrom": 1.943, "formation_energy_ev_per_atom": -3.379, "bulk_modulus_gpa": 115.974, "shear_modulus_gpa": 58.186, "failures": [], "structure_from_the_learned_potential": {"cubic_cell_side_angstrom": 10.575, "positions_angstrom": {"Al": [[0.147, 0.385, 4.944], [0.509, 9.87, 10.533], [6.116, 0.515, 2.7], [9.112, 7.643, 0.373], [10.543, 4.823, 6.308], [8.454, 6.951, 6.57], [5.463, 9.122, 4.554], [9.487, 8.364, 3.689], [1.021, 1.488, 2.049], [8.971, 10.367, 2.109], [2.811, 5.652, 6.382], [3.128, 0.679, 4.147], [3.431, 3.253, 9.023], [0.998, 6.047, 3.773], [1.9, 2.554, 6.516], [3.588, 2.272, 1.36], [2.368, 8.41, 4.248], [4.687, 2.16, 6.525], [8.339, 4.912, 1.818], [6.953, 7.733, 8.76], [2.249, 6.049, 9.616], [6.18, 10.461, 7.667], [5.815, 3.264, 2.663], [9.932, 3.389, 3.732], [5.21, 5.401, 10.174], [8.275, 9.626, 5.994], [0.878, 4.389, 1.158]], "O": [[0.795, 5.163, 10.129], [5.461, 6.579, 8.871], [0.489, 1.678, 6.115], [1.606, 2.803, 1.037], [8.968, 2.728, 9.756], [4.649, 0.756, 7.543], [8.478, 3.304, 4.625], [4.704, 0.057, 3.858], [6.324, 2.752, 6.186], [7.917, 6.11, 3.049], [8.501, 8.053, 5.071], [9.552, 10.155, 3.767], [7.856, 6.164, 8.147], [3.503, 4.806, 9.856], [2.846, 7.337, 0.032], [2.27, 6.505, 7.889], [10.176, 6.477, 6.809], [2.109, 2.327, 8.243], [2.41, 6.438, 4.774], [10.079, 9.873, 6.293], [2.224, 9.81, 0.382], [0.419, 0.093, 8.999], [5.698, 7.254, 3.865], [5.711, 9.018, 8.491], [10.487, 0.289, 1.287], [1.704, 5.414, 2.324], [7.571, 8.137, 10.339], [0.202, 1.869, 3.555], [6.724, 9.501, 3.249], [9.67, 3.744, 7.316], [0.527, 7.73, 3.807], [3.256, 1.949, 5.448], [7.386, 0.852, 8.487], [2.952, 8.117, 2.56], [6.544, 1.922, 3.786], [9.005, 8.515, 1.938], [1.757, 10.146, 4.487], [2.394, 9.203, 7.785], [2.693, 1.173, 2.511], [5.793, 4.693, 3.834], [8.875, 5.935, 0.515], [7.301, 5.872, 5.674], [8.255, 0.957, 5.793], [5.332, 6.152, 1.175], [1.694, 4.303, 6.357], [4.223, 3.546, 7.483], [6.424, 9.699, 6.004], [3.858, 8.622, 5.267], [5.316, 1.714, 1.656], [4.096, 3.735, 2.231], [10.54, 4.858, 4.531], [3.847, 2.014, 10.181], [9.902, 4.064, 2.08], [7.155, 3.687, 1.591], [6.185, 4.062, 9.529], [8.23, 8.511, 7.533], [7.592, 0.586, 1.494], [4.704, 9.144, 0.912], [10.471, 8.281, 10.081], [4.489, 5.998, 6.377]], "Si": [[6.723, 5.992, 4.164], [3.203, 8.598, 0.989], [7.443, 2.193, 5.119]], "Y": [[9.506, 1.523, 7.913], [6.976, 2.108, 10.411], [6.077, 4.872, 7.351], [4.125, 7.968, 7.425], [6.4, 8.047, 1.622], [3.952, 5.81, 2.845], [9.267, 4.739, 9.208], [2.823, 0.355, 8.955], [0.369, 8.539, 7.776]]}}, "structure_relaxed_by_dft": {"cubic_cell_side_angstrom": 10.564, "positions_angstrom": {"Al": [[0.142, 0.387, 4.935], [0.508, 9.859, 10.522], [6.099, 0.509, 2.691], [9.114, 7.634, 0.378], [10.53, 4.821, 6.304], [8.452, 6.949, 6.567], [5.452, 9.109, 4.548], [9.475, 8.351, 3.687], [1.02, 1.479, 2.037], [8.958, 10.359, 2.116], [2.813, 5.647, 6.379], [3.123, 0.674, 4.143], [3.419, 3.251, 9.012], [1.0, 6.036, 3.768], [1.891, 2.558, 6.501], [3.573, 2.274, 1.355], [2.355, 8.399, 4.243], [4.682, 2.16, 6.514], [8.334, 4.904, 1.821], [6.947, 7.732, 8.756], [2.249, 6.049, 9.608], [6.169, 10.446, 7.666], [5.805, 3.26, 2.656], [9.93, 3.379, 3.728], [5.216, 5.401, 10.164], [8.262, 9.617, 5.988], [0.88, 4.381, 1.15]], "O": [[0.795, 5.156, 10.113], [5.466, 6.574, 8.861], [0.478, 1.686, 6.099], [1.613, 2.795, 1.027], [8.963, 2.711, 9.758], [4.641, 0.756, 7.532], [8.469, 3.299, 4.607], [4.697, 0.053, 3.85], [6.317, 2.751, 6.176], [7.915, 6.102, 3.051], [8.494, 8.046, 5.071], [9.542, 10.141, 3.769], [7.859, 6.165, 8.144], [3.509, 4.804, 9.844], [2.847, 7.335, 0.036], [2.271, 6.499, 7.883], [10.178, 6.482, 6.783], [2.093, 2.331, 8.231], [2.408, 6.43, 4.774], [10.067, 9.87, 6.289], [2.223, 9.808, 0.382], [0.424, 0.092, 8.985], [5.69, 7.248, 3.866], [5.697, 9.014, 8.504], [10.47, 0.286, 1.285], [1.704, 5.407, 2.315], [7.574, 8.128, 10.332], [0.202, 1.857, 3.544], [6.727, 9.492, 3.257], [9.637, 3.745, 7.304], [0.527, 7.721, 3.81], [3.248, 1.951, 5.437], [7.386, 0.843, 8.474], [2.937, 8.113, 2.558], [6.526, 1.919, 3.774], [9.005, 8.507, 1.94], [1.75, 10.136, 4.483], [2.399, 9.193, 7.774], [2.689, 1.172, 2.51], [5.786, 4.684, 3.831], [8.873, 5.926, 0.522], [7.298, 5.871, 5.676], [8.232, 0.945, 5.773], [5.34, 6.151, 1.174], [1.692, 4.302, 6.354], [4.217, 3.542, 7.475], [6.403, 9.67, 6.007], [3.843, 8.617, 5.252], [5.301, 1.714, 1.65], [4.088, 3.736, 2.226], [10.539, 4.842, 4.527], [3.841, 2.011, 10.166], [9.897, 4.052, 2.075], [7.149, 3.682, 1.593], [6.201, 4.063, 9.522], [8.21, 8.508, 7.526], [7.574, 0.576, 1.489], [4.708, 9.142, 0.934], [10.468, 8.267, 10.071], [4.496, 5.989, 6.373]], "Si": [[6.715, 5.984, 4.166], [3.199, 8.597, 0.994], [7.431, 2.19, 5.104]], "Y": [[9.506, 1.521, 7.915], [6.966, 2.095, 10.4], [6.077, 4.863, 7.344], [4.131, 7.968, 7.405], [6.406, 8.041, 1.626], [3.947, 5.809, 2.834], [9.243, 4.724, 9.208], [2.813, 0.356, 8.94], [0.374, 8.535, 7.765]]}}, "run_times": ["melt and quench on the learned potential PET-MAD-S 1.6 (with VASP's single points, to correct its pressure), 6 runs (96 to 99 atoms): 5,171 to 6,108 s each on 4 vCPUs (AMD EPYC).", "r²SCAN+rVV10 relaxation in VASP, 6 runs (96 to 99 atoms): 289 to 418 s each on 16 vCPUs (AMD EPYC, Intel Xeon).", "r²SCAN response to a field in VASP, 4 runs (96 to 99 atoms): 794 to 1,139 s each on 16 vCPUs (AMD EPYC, Intel Xeon).", "r²SCAN+rVV10 force constants in VASP, 4 runs (96 to 99 atoms): 323 to 560 s each on 16 vCPUs (AMD EPYC, Intel Xeon).", "r²SCAN+rVV10 elastic constants in VASP, 6 runs (96 to 99 atoms): 677 to 1,140 s each on 16 vCPUs (AMD EPYC, Intel Xeon).", "HSE06 levels in VASP, 4 runs (96 to 99 atoms): 111 to 162 s each on 16 vCPUs (AMD EPYC, Intel Xeon).", "r²SCAN optical spectrum in VASP, 4 runs (96 to 99 atoms): 536 to 755 s each on 16 vCPUs (AMD EPYC, Intel Xeon)."]}